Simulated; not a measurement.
{"formula": "Cs3Te2OF10", "space_group": "I4/mmm", "property": "relaxed structure and formation energy", "method": {"name": "r²SCAN", "program": "dft", "known_error": "On oxides and halides in our tests, it missed measured formation enthalpies by 0.07 eV per atom and volumes by 1% on average. Its competing phases and elements may have used any of our builds. Put on one zero, their energies agreed within 0.13 meV per atom in nine of ten, but about one magnetic run in fifty ended in another state."}, "notes": ["A learned potential took the relaxation's first steps, and DFT finished it. No distortion of lower symmetry was looked for, except any that an order of spins or orbitals brings, so the crystal may be unstable against one.", "The values with spin–orbit coupling rest on a further run, with no atom moved and the spins started along c. All the others leave it out.", "The hull is built from a list of measured and predicted phases of these elements, in the same method. Most of those were relaxed by a learned potential and then loosely by DFT, which in a few left the potential's cell as it was.", "A label such as Cs1 counts that element's sites, in the structure's order.", "The formation energy is relative to bcc Cs, trigonal Te, O₂ molecules and F₂ molecules.", "Our list of phases has no other structure of this formula, so none was compared.", "Its gap is called direct or indirect in the zone of the magnetic cell, which is twice as large as the crystal's primitive cell and folds its bands.", "r²SCAN can choose the wrong magnetic order, or give one to a crystal that really has none."], "caution": "Some of these results are doubtful; see the notes after them.", "structure": {"cell": {"a": 6.275, "c": 18.148}, "sites": [["Cs", "2a", 0, 0, 0], ["Cs", "4d", 0, 0.5, 0.25], ["Te", "4e", 0, 0, 0.3894], ["O", "2b", 0, 0, 0.5], ["F", "4e", 0, 0, 0.2768], ["F", "16m", 0.228, 0.228, 0.3768]], "relaxed_in": "r²SCAN", "before_relaxation": {"source": "a calculated one, made by putting other elements into a structure from the Materials Project or the Crystallography Open Database and relaxing it with the learned potential PET-OMat", "space_group": "I4/mmm", "cell": {"a": 6.454, "c": 18.179}, "sites": [["Cs", "2a", 0, 0, 0], ["Cs", "4d", 0, 0.5, 0.25], ["Te", "4e", 0, 0, 0.3898], ["O", "2b", 0, 0, 0.5], ["F", "4e", 0, 0, 0.276], ["F", "16m", 0.2239, 0.2239, 0.3787]]}}, "values": {"formation_energy_eV_per_atom": -2.428, "energy_above_hull_meV_per_atom": 87, "cohesive_energy_eV_per_atom": 3.57, "band_gap_eV": 0.44, "gap_is_direct": false, "least_direct_gap_eV": 0.55, "density_g_per_cm3": 4.0, "volume_Å3_per_atom": 22.33, "magnetic_order": "antiferromagnetic", "kind_of_order_is_decided_in_this_method": true, "net_moment_μB_per_formula_unit": 0.0, "formation_energy_with_spin_orbit_eV_per_atom": -2.418, "band_gap_with_spin_orbit_eV": 0.44, "dimensions_of_bonding": 3, "is_polar": false, "nearest_neighbours_Å": {"Te–O": 2.01, "Te–F": 2.04, "Cs–F": 3.17}, "neighbours": {"Cs1": "8 F at 3.29 Å [distorted CsF₈ cube]", "Cs2": "12 F (4 at 3.17 and 8 at 3.20 Å) [distorted CsF₁₂ cuboctahedron]", "Te": "1 O at 2.01 Å and 5 F at 2.04 Å [TeOF₅ octahedron, angles 84 to 96°]", "O": "2 Te at 2.01 Å (180° apart)", "F1": "1 Te at 2.04 Å and 4 Cs at 3.17 Å", "F2": "1 Te at 2.04 Å and 3 Cs (2 at 3.20 and 1 at 3.29 Å)"}, "lowest_mixture_of_other_formulas": [{"formula": "CsTeF5", "space_group": "Pnma", "share_of_atoms": 0.438, "formation_energy_eV_per_atom": -2.588, "structure_is_from": "the Materials Project"}, {"formula": "Cs2TeF6", "space_group": "P31c", "share_of_atoms": 0.281, "formation_energy_eV_per_atom": -2.662, "structure_is_from": "our own calculations"}, {"formula": "Cs2TeO2F4", "space_group": "C2/m", "share_of_atoms": 0.281, "formation_energy_eV_per_atom": -2.255, "structure_is_from": "Alexandria"}], "energy_above_that_mixture_meV_per_atom": 87}, "notes_on_the_results": {"notes": ["Through its 1 O and 5 F, Te shares a corner with 1 Te (Te–O–Te 180°). That count leaves out Cs.", "In r²SCAN, a gap as narrow as this crystal's is often half the real one, or less.", "By the formula's charges, its Te has a partly filled s shell, so in the real crystal those ions may split into two valences, and have no moments. In our tests the lowest forms of BaBiO₃, SrBiO₃ and BiO₂ had two Bi sites and no moments."]}, "run_times": {"relaxation_and_ground_state": ["The learned potential PET-MAD, first guess at the structure, which DFT may not use (16 atoms): 9 s on 4 vCPUs (AMD EPYC).", "r²SCAN single point, 6 runs: from 6 s (16 atoms, 32 k-points, light settings) to 18 s (16 atoms, 100 k-points, spin-polarised) on 4 vCPUs (Intel Xeon), summing to 79 s.", "r²SCAN single point, 4 runs (spin-polarised): from 8 s (16 atoms, 128 k-points) to 39 s (32 atoms, 64 k-points) on 16 vCPUs (Intel Xeon), summing to 83 s.", "r²SCAN relaxation (16 atoms, 75 k-points, spin-polarised, 7 steps): 17 s on 16 vCPUs (Intel Xeon).", "r²SCAN single point with band energies, 3 runs (32 atoms, spin-polarised): from 18 s (16 k-points, bands at 11 k-points) to 1.9 min (64 k-points, bands at 51 k-points) on 16 vCPUs, summing to 2.9 min.", "r²SCAN+SOC single point with band energies (32 atoms, 16 k-points, bands at 11 k-points): 1.8 min on 16 vCPUs (Intel Xeon).", "Together these used 1.8 vCPU-hours."]}}